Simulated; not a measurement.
{"formula": "In3GaN4", "space_group": "Cm", "property": "spontaneous polarisation and its reversal", "method": {"name": "r²SCAN, by the Berry phase along a path from a relaxed non-polar structure, at 0 K", "program": "The DFT code, with our own scripts for that structure, the path, the branch and the barrier", "known_error": "The error of these figures isn't known, since our tests against measurement counted no such run."}, "notes": ["Of five far references that were found, DFT was given only the two that a learned potential, PET-OMat, chose after relaxing each itself. No value here is the potential's.", "The search can miss a real ferroelectric, as in our tests it did NaNO₂, which reverses by turning its groups."], "caution": "Some of these results are doubtful; see the notes after them.", "values": {"spontaneous_polarisation_μC_per_cm2": null, "switching_barrier_upper_bound_meV_per_atom": null, "polar_well_depth_upper_bound_meV_per_atom": null, "ideal_switching_field_upper_bound_MV_per_cm": null}, "structure": {"cell": {"a": 12.681, "b": 3.449, "c": 5.992, "beta": 117.93}, "sites": [["In", "2a", 0, 0, 0], ["In", "2a", 0.2441, 0, 0.9068], ["In", "2a", 0.4888, 0, 0.4893], ["Ga", "2a", 0.7457, 0, 0.4176], ["N", "2a", 0.1947, 0, 0.2137], ["N", "2a", 0.4337, 0, 0.0975], ["N", "2a", 0.6827, 0, 0.6624], ["N", "2a", 0.9213, 0, 0.5933]], "relaxed_in": "r²SCAN", "starting_structure": "an ordered model of a disordered alloy, made by putting other elements into a structure from the Materials Project or the Crystallography Open Database and relaxing it with the learned potential PET-OMat"}, "ground_state": {"method": "r²SCAN", "program": "dft", "energy_above_hull_meV_per_atom": 47, "magnetic_order": "none"}, "notes_on_the_results": {"notes": ["This run failed a check, so its figures are only in these notes, as calculated, and aren't given as values. The route that was found is so long and so high that it says little of the crystal's own polarisation.", "The polarisation came out as 113 μC/cm², along [0.99 0 1]. The polarisation is the change from the reference, a non-polar structure halfway to the reversed crystal, on the one branch that the Berry phase follows over 11 points of a path from there to the crystal, which are interpolated and not relaxed. It is the charge that this route carries, and one that moves other atoms, or turns whole molecules, can give another size or the opposite sign.", "Relaxed with its symmetry held, the reference has space group C2/m, and came out 259 meV per atom above the crystal.", "With its own axes and origin, it has a = 6.454 Å, b = 9.175 Å, c = 3.213 Å and beta = 90.59°, with In at 2a (0, 0, 0), In at 4f (0.25, 0.25, 0.5), Ga at 2b (0, 0.5, 0), N at 4g (0, 0.2496, 0) and N at 4i (0.272, 0, 0.5284).", "From the reference to the crystal, the crystal's sites move along the polarisation by In1 +0.75, In2 +0.68, In3 +0.63, Ga +0.70, N1 +0.13, N2 +0.01, N3 0.00 and N4 −0.14 Å, measured from the mean of the N atoms. The largest shift in any direction is 0.90 Å, of In.", "Barrier to reversal: at most 340 meV per atom, at 56% of the way from the crystal to the reference. The points between the two are interpolated and not relaxed, so the hump may be far smaller or absent on a better path, and another route could be easier. Without the hump, the barrier would be the reference's own height.", "Ideal switching field: at most 133 MV/cm, from the path's steepest slope of the energy against the polarisation, with the whole crystal turning over at once. Real crystals switch at far lower fields, by moving the walls between domains, if they don't break down first.", "The path has a gap at every point that was calculated, and the reference's is 0.32 eV.", "The search found only far references, which take a large shear, or a shift of over 1.2 Å for some atom or 0.56 Å as a root mean square. A real crystal may well not switch by so long a route.", "A path with a barrier of over 300 meV per atom doesn't show that a field could reverse the crystal.", "The remaining notes are on the crystal's structure and ground state.", "Another structure of this formula, one from the Materials Project in space group P6_3mc, lies 26 meV per atom below the crystal.", "In r²SCAN, a gap as narrow as this crystal's is often half the real one, or less."]}, "run_times": {"this_property": ["The learned potential PET-OMat, screening of polarisation-switching paths (8 atoms, 5 paths): 19 s on 4 vCPUs (Intel Xeon).", "r²SCAN relaxation, 6 runs (8 atoms): from 6 s (200 k-points, 4 steps) to 18 s (200 k-points, 15 steps) on 16 vCPUs (AMD EPYC), summing to 77 s.", "r²SCAN single point with band energies (8 atoms, 240 k-points, bands at 330 k-points): 8 s on 16 vCPUs (AMD EPYC).", "r²SCAN single point with band energies (8 atoms, 240 k-points, bands at 35 k-points): 8 s on 4 vCPUs (AMD EPYC).", "r²SCAN single point with Berry-phase polarisation, 11 runs (8 atoms, 864 k-points): 12 to 46 s each on 16 vCPUs (AMD EPYC), summing to 6.4 min.", "Together these used 2.1 vCPU-hours."]}}